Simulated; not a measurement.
{"series": "Water molecules in amorphous In–Ga–Zn oxide (In:Ga:Zn = 2:1:3)", "what_changes": "the site", "about": "These values are gathered from the members' own records, and the series may have further members that aren't given here. A pair of members is compared in the methods that have both. The methods disagree on it if two put it in opposite orders, each by more than any stated margin, and it's otherwise too close to tell if one is within that margin. Signs are counted likewise. A percentage is null where the mean size is within the margin. Agreement between methods doesn't show that they're right.", "quantities": [{"quantity": "the formation energy at charge 0, as two hydroxyls, in eV", "methods_and_checks": ["Plane-wave PAW DFT in our DFT code, in periodic amorphous cells of about 72 metal atoms that a learned potential quenched and r²SCAN relaxed. r²SCAN found the structures, and the hybrids are single points there. DD-PBE0 has 1/ε∞ of exact exchange, and HISS is a double range-separated hybrid. Each site is an O that was chosen beside its cell's widest void. \"HSE06, relaxed\" is no single point, but has each structure converged again in HSE06. At each charge DFT relaxed starting structures about the site. Where a first round of those gave a form of the wanted sort, with an even number of electrons, a learned potential proposed more. The lowest form of that sort was taken, which needn't be the lowest in the cell. Where hops were searched, it then settled, step by step, into any lower minimum that it reaches with its charge kept, either over less than 0.2 eV or, if that minimum is no hop away, by a way no higher than its lowest hop. The film wasn't annealed about it. Only the neutral molecule was searched, whole or split into two hydroxyls. For those, each H in turn was also tried on every O within 6 Å of the chosen one, so they needn't be neighbours. The first starts lay within about 3.5 Å of the chosen O, and were followed wherever they relaxed to. No dispersion correction was added, which would lower a molecule's energy in the film. Its turning and rattling are treated as harmonic vibrations, which is crude in a wide void. A formation energy counts from the free molecule at rest. A site that has no such form, as one that traps nothing, has no value. At 30 sites of ten such defects in three compositions, r²SCAN's search was repeated with up to twice the starts and other random shakes. Of their 55 forms, 51 kept their energy within 0.05 eV. The other four differed by 0.3 to 0.5 eV (20 to 35% of r²SCAN's mean gap), two each way, so a search can miss a lower form. In cells four times as large, relaxed again in r²SCAN at the lower cutoff and with no new search, 55 formation energies moved by 0.13 eV, and 39 levels by 0.12 (root mean squares; both about 9% of that gap). Those of charged added O, of two holes and of two trapped electrons moved by up to 0.5. At the same structures, 16 r²SCAN levels differed in VASP by 0.04 eV, and 47 formation energies by 0.08 (root mean squares; 3 and 6% of that gap). No energy or level of this defect in an amorphous film was compared with a measurement, so those and their trends with composition are unchecked. In crystals, the enthalpies of making Zn(OH)₂, GaOOH and In(OH)₃ from their metals' oxides and water vapour were compared with measured ones, at 298 K and with r²SCAN's harmonic modes. HSE06's were 20% off (0.14 eV for each H₂O; a root mean square), within our bar of 0.2 eV, DD-PBE0's 19%, HISS's 18% and r²SCAN's 6%. HSE06's changes between metals were off by 97% of the measured changes (0.2 eV), which misses our bar of 50%, mostly as it binds GaOOH's water too weakly. The other hybrids' were about as far off, and r²SCAN's by 25%."], "members": [{"member": "cell 1, site 151", "r²SCAN": -0.81, "HSE06": -0.61, "DD-PBE0": -0.64, "HISS": -0.84, "HSE06, relaxed": -0.62}, {"member": "cell 2, site 135", "r²SCAN": -1.83, "HSE06": -1.54, "DD-PBE0": -1.57, "HISS": -1.73, "HSE06, relaxed": -1.53}, {"member": "cell 3, site 130", "r²SCAN": -1.07, "HSE06": -0.82, "DD-PBE0": -0.85, "HISS": -1.02, "HSE06, relaxed": -0.81}, {"member": "cell 4, site 134", "r²SCAN": -1.2, "HSE06": -0.89, "DD-PBE0": -0.92, "HISS": -1.11, "HSE06, relaxed": -0.85}, {"member": "cell 5, site 91", "r²SCAN": -1.07, "HSE06": -0.86, "DD-PBE0": -0.89, "HISS": -1.16, "HSE06, relaxed": -0.84}, {"member": "cell 6, site 131", "r²SCAN": -1.43, "HSE06": -1.28, "DD-PBE0": -1.32, "HISS": -1.7, "HSE06, relaxed": -1.28}, {"member": "cell 7, site 149", "r²SCAN": -1.07, "HSE06": -0.76, "DD-PBE0": -0.79, "HISS": -0.9, "HSE06, relaxed": -0.76}], "agreement": {"margin": 0.05, "all methods": {"on_each_member's_sign": {"agree": 7, "disagree": 0}, "on_each_pair's_order": {"agree": 15, "disagree": 0, "too_close_to_tell": 6}}, "HSE06 against r²SCAN": {"on_each_member's_sign": {"agree": 7, "disagree": 0}, "on_each_pair's_order": {"agree": 17, "disagree": 0, "too_close_to_tell": 4}, "mean_difference": 0.246, "mean_absolute_difference_as_percent_of_the_mean_size": 20.3, "mean_absolute_difference_in_changes_between_members_as_percent_of_their_mean_size": 19.9}, "DD-PBE0 against r²SCAN": {"on_each_member's_sign": {"agree": 7, "disagree": 0}, "on_each_pair's_order": {"agree": 17, "disagree": 0, "too_close_to_tell": 4}, "mean_difference": 0.214, "mean_absolute_difference_as_percent_of_the_mean_size": 17.7, "mean_absolute_difference_in_changes_between_members_as_percent_of_their_mean_size": 20.7}, "HISS against r²SCAN": {"on_each_member's_sign": {"agree": 7, "disagree": 0}, "on_each_pair's_order": {"agree": 16, "disagree": 0, "too_close_to_tell": 5}, "mean_difference": 0.00286, "mean_absolute_difference_as_percent_of_the_mean_size": 9.4, "mean_absolute_difference_in_changes_between_members_as_percent_of_their_mean_size": 46.5}, "HSE06, relaxed against r²SCAN": {"on_each_member's_sign": {"agree": 7, "disagree": 0}, "on_each_pair's_order": {"agree": 16, "disagree": 0, "too_close_to_tell": 5}, "mean_difference": 0.256, "mean_absolute_difference_as_percent_of_the_mean_size": 21.1, "mean_absolute_difference_in_changes_between_members_as_percent_of_their_mean_size": 23.3}}}, {"quantity": "the formation energy at charge 0, as a whole molecule, in eV", "methods_and_checks": ["Plane-wave PAW DFT in our DFT code, in periodic amorphous cells of about 72 metal atoms that a learned potential quenched and r²SCAN relaxed. r²SCAN found the structures, and the hybrids are single points there. DD-PBE0 has 1/ε∞ of exact exchange, and HISS is a double range-separated hybrid. Each site is an O that was chosen beside its cell's widest void. \"HSE06, relaxed\" is no single point, but has each structure converged again in HSE06. At each charge DFT relaxed starting structures about the site. Where a first round of those gave a form of the wanted sort, with an even number of electrons, a learned potential proposed more. The lowest form of that sort was taken, which needn't be the lowest in the cell. Where hops were searched, it then settled, step by step, into any lower minimum that it reaches with its charge kept, either over less than 0.2 eV or, if that minimum is no hop away, by a way no higher than its lowest hop. The film wasn't annealed about it. Only the neutral molecule was searched, whole or split into two hydroxyls. For those, each H in turn was also tried on every O within 6 Å of the chosen one, so they needn't be neighbours. The first starts lay within about 3.5 Å of the chosen O, and were followed wherever they relaxed to. No dispersion correction was added, which would lower a molecule's energy in the film. Its turning and rattling are treated as harmonic vibrations, which is crude in a wide void. A formation energy counts from the free molecule at rest. A site that has no such form, as one that traps nothing, has no value. At 30 sites of ten such defects in three compositions, r²SCAN's search was repeated with up to twice the starts and other random shakes. Of their 55 forms, 51 kept their energy within 0.05 eV. The other four differed by 0.3 to 0.5 eV (20 to 35% of r²SCAN's mean gap), two each way, so a search can miss a lower form. In cells four times as large, relaxed again in r²SCAN at the lower cutoff and with no new search, 55 formation energies moved by 0.13 eV, and 39 levels by 0.12 (root mean squares; both about 9% of that gap). Those of charged added O, of two holes and of two trapped electrons moved by up to 0.5. At the same structures, 16 r²SCAN levels differed in VASP by 0.04 eV, and 47 formation energies by 0.08 (root mean squares; 3 and 6% of that gap). No energy or level of this defect in an amorphous film was compared with a measurement, so those and their trends with composition are unchecked. In crystals, the enthalpies of making Zn(OH)₂, GaOOH and In(OH)₃ from their metals' oxides and water vapour were compared with measured ones, at 298 K and with r²SCAN's harmonic modes. HSE06's were 20% off (0.14 eV for each H₂O; a root mean square), within our bar of 0.2 eV, DD-PBE0's 19%, HISS's 18% and r²SCAN's 6%. HSE06's changes between metals were off by 97% of the measured changes (0.2 eV), which misses our bar of 50%, mostly as it binds GaOOH's water too weakly. The other hybrids' were about as far off, and r²SCAN's by 25%."], "members": [{"member": "cell 1, site 151", "r²SCAN": -0.48, "HSE06": -0.23, "DD-PBE0": -0.25, "HISS": -0.43}, {"member": "cell 2, site 135", "r²SCAN": -0.58, "HSE06": -0.3, "DD-PBE0": -0.32, "HISS": -0.42, "HSE06, relaxed": -0.3}, {"member": "cell 3, site 130", "r²SCAN": -0.27, "HSE06": 0.08, "DD-PBE0": 0.05, "HISS": -0.07, "HSE06, relaxed": 0.09}, {"member": "cell 4, site 134", "r²SCAN": -0.71, "HSE06": -0.41, "DD-PBE0": -0.44, "HISS": -0.54, "HSE06, relaxed": -0.38}, {"member": "cell 5, site 91", "r²SCAN": -0.64, "HSE06": -0.32, "DD-PBE0": -0.34, "HISS": -0.42, "HSE06, relaxed": -0.31}, {"member": "cell 6, site 131", "r²SCAN": 0.09, "HSE06": 0.43, "DD-PBE0": 0.41, "HISS": 0.41, "HSE06, relaxed": 0.43}, {"member": "cell 7, site 149", "r²SCAN": -0.8, "HSE06": -0.51, "DD-PBE0": -0.53, "HISS": -0.63, "HSE06, relaxed": -0.51}], "agreement": {"margin": 0.05, "all methods": {"on_each_member's_sign": {"agree": 6, "disagree": 1}, "on_each_pair's_order": {"agree": 18, "disagree": 0, "too_close_to_tell": 3}}, "HSE06 against r²SCAN": {"on_each_member's_sign": {"agree": 6, "disagree": 1}, "on_each_pair's_order": {"agree": 20, "disagree": 0, "too_close_to_tell": 1}, "mean_difference": 0.304, "mean_absolute_difference_as_percent_of_the_mean_size": 59.7, "mean_absolute_difference_in_changes_between_members_as_percent_of_their_mean_size": 12.1}, "DD-PBE0 against r²SCAN": {"on_each_member's_sign": {"agree": 6, "disagree": 0, "too_close_to_tell": 1}, "on_each_pair's_order": {"agree": 20, "disagree": 0, "too_close_to_tell": 1}, "mean_difference": 0.281, "mean_absolute_difference_as_percent_of_the_mean_size": 55.2, "mean_absolute_difference_in_changes_between_members_as_percent_of_their_mean_size": 11.3}, "HISS against r²SCAN": {"on_each_member's_sign": {"agree": 7, "disagree": 0}, "on_each_pair's_order": {"agree": 18, "disagree": 0, "too_close_to_tell": 3}, "mean_difference": 0.184, "mean_absolute_difference_as_percent_of_the_mean_size": 36.1, "mean_absolute_difference_in_changes_between_members_as_percent_of_their_mean_size": 25.9}, "HSE06, relaxed against r²SCAN": {"on_each_member's_sign": {"agree": 5, "disagree": 1}, "on_each_pair's_order": {"agree": 14, "disagree": 0, "too_close_to_tell": 1}, "mean_difference": 0.322, "mean_absolute_difference_as_percent_of_the_mean_size": 62.5, "mean_absolute_difference_in_changes_between_members_as_percent_of_their_mean_size": 9.4}}}, {"quantity": "the energy of the lowest two hydroxyls over the lowest whole molecule's, in eV", "methods_and_checks": ["Plane-wave PAW DFT in our DFT code, in periodic amorphous cells of about 72 metal atoms that a learned potential quenched and r²SCAN relaxed. r²SCAN found the structures, and the hybrids are single points there. DD-PBE0 has 1/ε∞ of exact exchange, and HISS is a double range-separated hybrid. Each site is an O that was chosen beside its cell's widest void. \"HSE06, relaxed\" is no single point, but has each structure converged again in HSE06. At each charge DFT relaxed starting structures about the site. Where a first round of those gave a form of the wanted sort, with an even number of electrons, a learned potential proposed more. The lowest form of that sort was taken, which needn't be the lowest in the cell. Where hops were searched, it then settled, step by step, into any lower minimum that it reaches with its charge kept, either over less than 0.2 eV or, if that minimum is no hop away, by a way no higher than its lowest hop. The film wasn't annealed about it. Only the neutral molecule was searched, whole or split into two hydroxyls. For those, each H in turn was also tried on every O within 6 Å of the chosen one, so they needn't be neighbours. The first starts lay within about 3.5 Å of the chosen O, and were followed wherever they relaxed to. No dispersion correction was added, which would lower a molecule's energy in the film. Its turning and rattling are treated as harmonic vibrations, which is crude in a wide void. A formation energy counts from the free molecule at rest. A site that has no such form, as one that traps nothing, has no value. At 30 sites of ten such defects in three compositions, r²SCAN's search was repeated with up to twice the starts and other random shakes. Of their 55 forms, 51 kept their energy within 0.05 eV. The other four differed by 0.3 to 0.5 eV (20 to 35% of r²SCAN's mean gap), two each way, so a search can miss a lower form. In cells four times as large, relaxed again in r²SCAN at the lower cutoff and with no new search, 55 formation energies moved by 0.13 eV, and 39 levels by 0.12 (root mean squares; both about 9% of that gap). Those of charged added O, of two holes and of two trapped electrons moved by up to 0.5. At the same structures, 16 r²SCAN levels differed in VASP by 0.04 eV, and 47 formation energies by 0.08 (root mean squares; 3 and 6% of that gap). No energy or level of this defect in an amorphous film was compared with a measurement, so those and their trends with composition are unchecked. In crystals, the enthalpies of making Zn(OH)₂, GaOOH and In(OH)₃ from their metals' oxides and water vapour were compared with measured ones, at 298 K and with r²SCAN's harmonic modes. HSE06's were 20% off (0.14 eV for each H₂O; a root mean square), within our bar of 0.2 eV, DD-PBE0's 19%, HISS's 18% and r²SCAN's 6%. HSE06's changes between metals were off by 97% of the measured changes (0.2 eV), which misses our bar of 50%, mostly as it binds GaOOH's water too weakly. The other hybrids' were about as far off, and r²SCAN's by 25%."], "members": [{"member": "cell 1, site 151", "r²SCAN": -0.33, "HSE06": -0.38, "DD-PBE0": -0.39, "HISS": -0.41}, {"member": "cell 2, site 135", "r²SCAN": -1.25, "HSE06": -1.23, "DD-PBE0": -1.24, "HISS": -1.31, "HSE06, relaxed": -1.23}, {"member": "cell 3, site 130", "r²SCAN": -0.8, "HSE06": -0.9, "DD-PBE0": -0.9, "HISS": -0.95, "HSE06, relaxed": -0.9}, {"member": "cell 4, site 134", "r²SCAN": -0.49, "HSE06": -0.47, "DD-PBE0": -0.48, "HISS": -0.57, "HSE06, relaxed": -0.47}, {"member": "cell 5, site 91", "r²SCAN": -0.44, "HSE06": -0.54, "DD-PBE0": -0.55, "HISS": -0.74, "HSE06, relaxed": -0.53}, {"member": "cell 6, site 131", "r²SCAN": -1.52, "HSE06": -1.71, "DD-PBE0": -1.74, "HISS": -2.1, "HSE06, relaxed": -1.71}, {"member": "cell 7, site 149", "r²SCAN": -0.27, "HSE06": -0.25, "DD-PBE0": -0.26, "HISS": -0.27, "HSE06, relaxed": -0.25}], "agreement": {"margin": 0.05, "all methods": {"on_each_member's_sign": {"agree": 7, "disagree": 0}, "on_each_pair's_order": {"agree": 20, "disagree": 0, "too_close_to_tell": 1}}, "HSE06 against r²SCAN": {"on_each_member's_sign": {"agree": 7, "disagree": 0}, "on_each_pair's_order": {"agree": 20, "disagree": 0, "too_close_to_tell": 1}, "mean_difference": -0.0543, "mean_absolute_difference_as_percent_of_the_mean_size": 9.8, "mean_absolute_difference_in_changes_between_members_as_percent_of_their_mean_size": 16.6}, "DD-PBE0 against r²SCAN": {"on_each_member's_sign": {"agree": 7, "disagree": 0}, "on_each_pair's_order": {"agree": 20, "disagree": 0, "too_close_to_tell": 1}, "mean_difference": -0.0657, "mean_absolute_difference_as_percent_of_the_mean_size": 10.2, "mean_absolute_difference_in_changes_between_members_as_percent_of_their_mean_size": 17.5}, "HISS against r²SCAN": {"on_each_member's_sign": {"agree": 7, "disagree": 0}, "on_each_pair's_order": {"agree": 20, "disagree": 0, "too_close_to_tell": 1}, "mean_difference": -0.179, "mean_absolute_difference_as_percent_of_the_mean_size": 24.5, "mean_absolute_difference_in_changes_between_members_as_percent_of_their_mean_size": 38.5}, "HSE06, relaxed against r²SCAN": {"on_each_member's_sign": {"agree": 6, "disagree": 0}, "on_each_pair's_order": {"agree": 14, "disagree": 0, "too_close_to_tell": 1}, "mean_difference": -0.0533, "mean_absolute_difference_as_percent_of_the_mean_size": 9.2, "mean_absolute_difference_in_changes_between_members_as_percent_of_their_mean_size": 16.9}}}]}